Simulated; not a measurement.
{"property": "core-level binding energies and their shifts (XPS)", "surface": "hydroxylated monoclinic ZrO₂(001), with 7.5 bridging OH per nm²", "species": "What this step leaves on the surface.", "step": "First ligand exchange, on hydroxylated monoclinic ZrO₂(001), with 7.5 bridging OH per nm²: Zr(NEtMe)₄ binds at O–H and loses NEtMe as HNEtMe", "equation": "O–H* + Zr(NEtMe)₄ → O–Zr(NEtMe)₃* + HNEtMe", "notation": "A star marks what is bound to the surface. NEtMe is ethylmethylamido.", "molecules": ["Zr(NEtMe)₄, tetrakis(ethylmethylamido)zirconium (TEMAZ)", "HNEtMe, ethylmethylamine"], "structure_from": "r²SCAN+rVV10 in our DFT code relaxed it, after a search with a learned potential. In that functional the step's energy is -2.77 eV, where a negative one is downhill. That doesn't show that the step occurs, and the product may have lower forms.", "series": ["Core levels after a step on several surfaces: Zr(NEtMe)₄ binds at X–H and loses NEtMe as HNEtMe, changing the surface", "Core levels after a step on hydroxylated monoclinic ZrO₂(001), with 7.5 bridging OH per nm²: M(NEtMe)₄ binds at O–H and loses NEtMe as HNEtMe, changing the central atom M", "Core levels after a step on hydroxylated monoclinic ZrO₂(001), with 7.5 bridging OH per nm²: ZrL₄ binds at O–H and loses L as HL, changing the ligand L", "Core levels after a step on hydroxylated monoclinic ZrO₂(001), with 7.5 bridging OH per nm²: Zr(NEtMe)₄ loses one NEtMe after another, the first as it arrives from the gas, changing the number of ligands already lost"], "slab": "The slab was cut from the bulk crystal, with 4 trilayers, of which the lowest is held. Water was split on it, at places that were sought with the learned potential PET-MAD and ranked in r²SCAN+rVV10. Its back has the same ending, which is held too. Here its cell has 72 O, 33 Zr, 39 H, 9 C and 3 N in all, on 1.07 nm², which makes 0.93 of the added species per nm².", "definition": "A binding energy is the energy that takes one electron out of that atom's core shell, with the other electrons relaxed and the nuclei held, as in the main line of an X-ray photoelectron spectrum (XPS). It counts from the clean face's vacuum level, with the substrate's own lines held where they are on the clean face, as spectra are aligned in practice. A measured spectrum counts from the sample's Fermi level, and so lies several eV lower, so it's the distances between the lines here, the substrate's included, that compare with one. A shift is this line less the other, so that a positive one is a higher binding energy. Its initial-state part is the change in the depth of the shell's Kohn–Sham level without a hole, and its final-state part is the rest, which is negative where the hole is better screened. Satellites, multiplets and vibrations are left out.", "method": "Plane-wave PAW DFT in VASP 6.6.1, in r²SCAN, HSE06 and PBEsol, all on that one structure, with a cutoff of 450 eV, real-space projectors, Gaussian smearing of 0.05 eV, the Γ point, and the Coulomb kernel cut off across the vacuum. The PAW files are O, Zr_sv, H, C and N_GW. Each energy is the difference of two self-consistent total energies, with and without the hole (ΔSCF). The hole is spherical and has no spin, and the rest of the core is frozen. The runs have no spin. The electron leaves the slab. Our own classical correction turns the thin slab, with a hole in every cell, into a thick solid with one hole. It treats the hole as a charge in a layered dielectric (after Komsa and Pasquarello, Phys. Rev. Lett. 110, 095505, 2013), whose permittivity is the slab's own answer to a field in r²SCAN. With a hole the bands' fillings are held, with few or no empty bands, so VASP's warnings of too few bands and of their order are expected. The energy is minimised until a step gains under 3 meV, or for at most 16 steps (twice, if those still gain over 30), in PBEsol from the ground state's orbitals, and then in each other functional from the last one's. That aims at the state which grows out of the ground state, though where the hole pulls an empty level down, electrons can drift into it. Charges are Bader's, from critic2, and count the hole's own. They're only a rough guide to a shift, since a hole makes its atom's basin swell, and the border between two atoms of one element moves easily. So a species' gain of Bader electrons overstates what the hole draws from the slab, most of all where its atom is bonded to the surface. A bond here is a distance within about 0.4 Å of the sum of two covalent radii.", "scale": "The calculation gives only differences, so each functional is made to match one measured line of each element, which no shift depends on: Zr 3d5/2 at 178.8 eV from the Fermi level in zirconium (as given by the X-Ray Data Booklet), with HSE06 made to match r²SCAN on ZrCl4 gas instead; N 1s at 405.52 eV in NH3 gas (as given by Jana and Herbert, 2023); C 1s at 290.84 eV in CH4 gas (as given by Wang and Chong, 2025); O 1s at 539.9 eV in H2O gas (as given by Ozaki et al., 2016). ", "known_errors": "Our lab check was on OH, water and small molecules on oxides, half of them on TiO₂. r²SCAN missed 14 measured shifts between two lines of one element in one sample by 0.30 eV on average, or 11% of their mean size (HSE06 by 0.31 eV and PBEsol by 0.29 eV), and by 1.1 at most, and had the right sign in 14 of the 14 of 0.2 eV or more. It missed 4 distances between lines of unlike elements by 0.34 eV on average, or 0.16% (HSE06 by 0.26 eV and PBEsol by 0.53 eV), and by 0.5 at most. That met our own marks. It had no case like this one, with such a species on this sort of substrate, so these values' errors may be larger. A transition metal's own line in a compound is less sure: r²SCAN missed 6 measured shifts of Ti, Cr, Fe and Co between gases by 0.45 eV on average, or 18% (HSE06 by 0.30 eV). The scale of Zr is set in a metallic crystal, and carries over to other materials less well. On such scales r²SCAN's binding energies of gases were off from measurements by -0.1 to +0.1 eV for Sn, -1.2 to -0.3 eV for Ti, -1.1 to -0.3 eV for Cr, +0.3 to +0.4 eV for Fe and +0.2 to +0.9 eV for Co (at most 0.3%), and no other element was tested. A distance between such a line and another element's has that error too, and shifts between like compounds should be surer. On the molecules by which we chose the PAW files, r²SCAN's shifts differed on average from those of all-electron PySCF, whose whole core relaxes, by 0.05 eV for Zr (2%; 4 molecules; 0.05 eV in the final-state part alone), 0.04 eV for N (1%; 8 molecules; 0.02 eV in the final-state part alone), 0.05 eV for C (1%; 10 molecules; 0.03 eV in the final-state part alone) and 0.03 eV for O (2%; 8 molecules; 0.05 eV in the final-state part alone). In tests on a few insulators and semiconductors, a line moved by 0.03 eV on average and 0.16 at most with the holes twice as far apart, at the same coverage (21 holes, in PBEsol); by 0.03 eV on average and 0.10 at most with a thicker slab (9 holes, in PBEsol); by 0.01 eV on average and 0.08 at most with a finer k-mesh (15 holes, in PBEsol); by 0.03 eV on average and 0.13 at most with a cutoff of 600 eV and exact projectors (9 holes, in r²SCAN). Between our thin slabs of one compound, the distance of the substrate's own lines from each other varies by up to about 0.4 eV (0.7 in SrTiO₃). No shift of a surface species from a free molecule was checked against measurements, and such a one also has the error of the face's vacuum level. The lines are for this coverage, and include the field of the species in the other cells. In three PBEsol tests outside metals, a quarter of the coverage moved a line by 0.14 to 0.37 eV, or 14 to 27% of the species' change to the vacuum level. A line also depends on its structure: bonds 0.02 Å shorter moved one molecule's Hf 4f by 0.22 eV.", "substrate": {"about": "Its own lines are of a hole on one atom near the clean slab's middle, which is only 5 Å under its outermost atoms, moved by their initial-state shifts to the mean of that element's atoms there.", "binding_energy_eV": {"Zr 3d5/2": {"r²SCAN": 186.62, "HSE06": 186.68, "PBEsol": 186.25}, "O 1s": {"r²SCAN": 535.02, "HSE06": 535.05, "PBEsol": 535.13}}, "standard_deviation_of_those_atoms'_levels_in_r²SCAN_eV": {"Zr": 0.03, "O": 0.14}, "electronic_permittivity_in_the_slab's_middle_in_r²SCAN": 4.6, "change_of_the_vacuum_level_from_the_clean_face's_in_r²SCAN_eV": -0.54}, "lines": [{"line": "Zr 3d5/2", "atom": "Zr1", "which_is": "Zr in C9H24N3Zr, bonded to 3 N, and to 3 O of the surface", "atoms_like_it_with_itself": 1, "bond_lengths_ang": {"N": [2.09, 2.09, 2.2], "surface O": [2.17, 2.23, 2.32]}, "height_over_the_clean_face's_outermost_heavy_atom_ang": 1.2, "binding_energy_eV": {"r²SCAN": 185.68, "HSE06": 185.7, "PBEsol": 185.33}, "shifts": [{"from": "the substrate's own line", "eV": {"r²SCAN": -0.94, "HSE06": -0.98, "PBEsol": -0.91}, "initial-state_part_in_r²SCAN_eV": -0.87, "final-state_part_in_r²SCAN_eV": -0.07}, {"from": "free Zr(NEtMe)4's Zr bonded to 4 N", "eV": {"r²SCAN": 0.53, "HSE06": 0.54, "PBEsol": 0.47}, "initial-state_part_in_r²SCAN_eV": 1.36, "final-state_part_in_r²SCAN_eV": -0.83}], "in_r²SCAN": {"bader_charge_without_and_with_the_hole_e": [2.5, 2.45], "species'_gain_of_bader_electrons_with_the_hole": 0.31, "correction_for_the_hole's_images_already_included_eV": 3.47}}, {"line": "N 1s", "atom": "N2", "which_is": "N in C9H24N3Zr, bonded to 2 C and Zr, and to Zr of the surface", "atoms_like_it_with_itself": 1, "bond_lengths_ang": {"C": [1.47, 1.47], "Zr": [2.2], "surface Zr": [2.57]}, "height_over_the_clean_face's_outermost_heavy_atom_ang": 1.4, "binding_energy_eV": {"r²SCAN": 402.57, "HSE06": 402.67, "PBEsol": 402.72}, "shifts": [{"from": "free Zr(NEtMe)4's N bonded to 2 C and Zr", "eV": {"r²SCAN": -0.07, "HSE06": 0.0, "PBEsol": -0.11}, "initial-state_part_in_r²SCAN_eV": 0.9, "final-state_part_in_r²SCAN_eV": -0.97}], "in_r²SCAN": {"bader_charge_without_and_with_the_hole_e": [-1.3, -1.21], "species'_gain_of_bader_electrons_with_the_hole": 0.21, "correction_for_the_hole's_images_already_included_eV": 3.44}}, {"line": "C 1s", "atom": "C3", "which_is": "C in C9H24N3Zr, bonded to 2 H, N and C", "atoms_like_it_with_itself": 3, "bond_lengths_ang": {"H": [1.1, 1.1], "N": [1.45], "C": [1.53]}, "height_over_the_clean_face's_outermost_heavy_atom_ang": 2.3, "binding_energy_eV": {"r²SCAN": 290.44, "HSE06": 290.5, "PBEsol": 290.42}, "shifts": [{"from": "free Zr(NEtMe)4's C bonded to 2 H, N and C", "eV": {"r²SCAN": -0.33, "HSE06": -0.32, "PBEsol": -0.38}, "initial-state_part_in_r²SCAN_eV": 0.72, "final-state_part_in_r²SCAN_eV": -1.05}], "in_r²SCAN": {"bader_charge_without_and_with_the_hole_e": [0.44, -0.69], "species'_gain_of_bader_electrons_with_the_hole": 0.13, "range_of_the_like_atoms'_initial-state_shifts_from_this_one_eV": [-0.31, 0.02], "correction_for_the_hole's_images_already_included_eV": 3.54}}, {"line": "N 1s", "atom": "N4", "which_is": "N in C9H24N3Zr, bonded to 2 C and Zr", "atoms_like_it_with_itself": 2, "bond_lengths_ang": {"C": [1.45, 1.45], "Zr": [2.09]}, "height_over_the_clean_face's_outermost_heavy_atom_ang": 2.5, "binding_energy_eV": {"r²SCAN": 402.29, "HSE06": 402.33, "PBEsol": 402.45}, "shifts": [{"from": "free Zr(NEtMe)4's N bonded to 2 C and Zr", "eV": {"r²SCAN": -0.36, "HSE06": -0.34, "PBEsol": -0.38}, "initial-state_part_in_r²SCAN_eV": 0.52, "final-state_part_in_r²SCAN_eV": -0.88}], "in_r²SCAN": {"bader_charge_without_and_with_the_hole_e": [-1.28, -1.2], "species'_gain_of_bader_electrons_with_the_hole": 0.18, "range_of_the_like_atoms'_initial-state_shifts_from_this_one_eV": [0.0, 0.07], "correction_for_the_hole's_images_already_included_eV": 3.56}}, {"line": "C 1s", "atom": "C5", "which_is": "C in C9H24N3Zr, bonded to 3 H and N", "atoms_like_it_with_itself": 3, "bond_lengths_ang": {"H": [1.09, 1.1, 1.1], "N": [1.45]}, "height_over_the_clean_face's_outermost_heavy_atom_ang": 1.8, "binding_energy_eV": {"r²SCAN": 290.16, "HSE06": 290.19, "PBEsol": 290.11}, "shifts": [{"from": "free Zr(NEtMe)4's C bonded to 3 H and N (the mean of 4 such atoms, at 290.77 eV in r²SCAN, which lie from 290.72 to 290.89)", "eV": {"r²SCAN": -0.62, "HSE06": -0.61, "PBEsol": -0.64}, "initial-state_part_in_r²SCAN_eV": 0.49, "final-state_part_in_r²SCAN_eV": -1.11}], "in_r²SCAN": {"bader_charge_without_and_with_the_hole_e": [0.39, -0.79], "species'_gain_of_bader_electrons_with_the_hole": 0.12, "range_of_the_like_atoms'_initial-state_shifts_from_this_one_eV": [-0.2, 0.07], "correction_for_the_hole's_images_already_included_eV": 3.46}}, {"line": "C 1s", "atom": "C6", "which_is": "C in C9H24N3Zr, bonded to 3 H and C", "atoms_like_it_with_itself": 3, "bond_lengths_ang": {"H": [1.09, 1.09, 1.09], "C": [1.53]}, "height_over_the_clean_face's_outermost_heavy_atom_ang": 2.7, "binding_energy_eV": {"r²SCAN": 289.62, "HSE06": 289.66, "PBEsol": 289.59}, "shifts": [{"from": "free Zr(NEtMe)4's C bonded to 3 H and C", "eV": {"r²SCAN": -0.47, "HSE06": -0.44, "PBEsol": -0.5}, "initial-state_part_in_r²SCAN_eV": 0.6, "final-state_part_in_r²SCAN_eV": -1.07}], "in_r²SCAN": {"bader_charge_without_and_with_the_hole_e": [-0.02, -1.14], "species'_gain_of_bader_electrons_with_the_hole": 0.14, "range_of_the_like_atoms'_initial-state_shifts_from_this_one_eV": [-0.17, 0.02], "correction_for_the_hole's_images_already_included_eV": 3.58}}, {"line": "O 1s", "atom": "O7", "which_is": "surface O bonded to H and 2 Zr, and to Zr of the species", "atoms_like_it_with_itself": 1, "bond_lengths_ang": {"H": [0.96], "Zr": [2.19, 2.35], "species Zr": [2.23]}, "height_over_the_clean_face's_outermost_heavy_atom_ang": 0.0, "binding_energy_eV": {"r²SCAN": 536.86, "HSE06": 536.92, "PBEsol": 536.84}, "shifts": [{"from": "the substrate's own line", "eV": {"r²SCAN": 1.84, "HSE06": 1.87, "PBEsol": 1.7}, "initial-state_part_in_r²SCAN_eV": 0.86, "final-state_part_in_r²SCAN_eV": 0.98}], "in_r²SCAN": {"bader_charge_without_and_with_the_hole_e": [-1.33, -0.84], "correction_for_the_hole's_images_already_included_eV": 3.28}}, {"line": "Zr 3d5/2", "atom": "Zr8", "which_is": "surface Zr bonded to 6 O, and to N of the species", "atoms_like_it_with_itself": 1, "bond_lengths_ang": {"O": [2.02, 2.08, 2.16, 2.17, 2.18, 2.43], "species N": [2.57]}, "height_over_the_clean_face's_outermost_heavy_atom_ang": -1.0, "binding_energy_eV": {"r²SCAN": 186.55, "HSE06": 186.62, "PBEsol": 186.17}, "shifts": [{"from": "the substrate's own line", "eV": {"r²SCAN": -0.07, "HSE06": -0.05, "PBEsol": -0.08}, "initial-state_part_in_r²SCAN_eV": -0.05, "final-state_part_in_r²SCAN_eV": -0.02}], "in_r²SCAN": {"bader_charge_without_and_with_the_hole_e": [2.64, 2.66], "correction_for_the_hole's_images_already_included_eV": 3.22}}, {"line": "O 1s", "atom": "O9", "which_is": "surface O bonded to 2 Zr, and to Zr of the species", "atoms_like_it_with_itself": 2, "bond_lengths_ang": {"Zr": [2.05, 2.17], "species Zr": [2.17]}, "height_over_the_clean_face's_outermost_heavy_atom_ang": -0.6, "binding_energy_eV": {"r²SCAN": 534.65, "HSE06": 534.67, "PBEsol": 534.77}, "shifts": [{"from": "the substrate's own line", "eV": {"r²SCAN": -0.37, "HSE06": -0.38, "PBEsol": -0.36}, "initial-state_part_in_r²SCAN_eV": -0.39, "final-state_part_in_r²SCAN_eV": 0.02}], "in_r²SCAN": {"bader_charge_without_and_with_the_hole_e": [-1.32, -0.82], "range_of_the_like_atoms'_initial-state_shifts_from_this_one_eV": [0.0, 0.21], "correction_for_the_hole's_images_already_included_eV": 3.25}}], "agreement_of_the_functionals": {"shifts_whose_sign_they_agree_on": 8, "shifts_whose_sign_they_disagree_on": 0, "other_shifts_within_0.1_eV_of_zero_in_one_or_more": 2, "their_mean_span": "0.07 eV, or 12% of the shifts' mean size"}, "clean_face's_top_atoms'_binding_energies_in_r²SCAN_eV": ["O bonded to H and 2 Zr, 0.0 Å deep: 536.23", "Zr bonded to 6 O, 1.2 Å deep: 186.58", "Zr bonded to 7 O, 1.5 Å deep: 186.75", "O bonded to 2 Zr, 0.3 Å deep: 534.55", "O bonded to 3 Zr, 1.8 Å deep: 534.93", "O bonded to 4 Zr, 2.6 Å deep: 535.42", "O bonded to H and 2 Zr, 0.7 Å deep: 536.41"], "structure": {"about": "In Å, with z along the outward normal. The atoms with lines are numbered, and the rest of the species and the slab's nearest atoms follow.", "cell_ang": [[10.255, 0.0, 0.0], [0.0, 10.464, 0.0], [0.0, 0.0, 26.0]], "atoms": ["Zr1 0.00 0.00 0.00", "N2 -1.92 1.05 0.18", "C3 2.88 0.98 1.06", "N4 1.49 0.68 1.30", "C5 -1.34 -2.79 0.51", "C6 -1.02 3.05 1.49", "O7 1.57 -1.02 -1.21", "Zr8 -2.72 0.53 -2.21", "O9 -0.92 -0.64 -1.86", "C 3.30 2.42 1.37", "C 1.12 0.86 2.69", "H 2.58 3.13 0.97", "H 3.36 2.60 2.45", "H 4.28 2.63 0.94", "H 3.53 0.29 1.63", "H 3.11 0.77 0.01", "H 0.09 0.55 2.87", "H 1.76 0.27 3.37", "H 1.19 1.91 3.02", "C 1.54 -3.20 1.72", "C 0.34 -2.34 2.13", "N -0.40 -1.79 0.99", "H 2.31 -2.58 1.25", "H 1.26 -3.98 1.02", "H 1.99 -3.67 2.60", "H -0.34 -2.94 2.75", "H 0.70 -1.53 2.76", "H -1.72 -2.52 -0.47", "H -2.20 -2.91 1.20", "H -0.87 -3.78 0.41", "C -1.91 2.51 0.38", "C -2.86 0.48 1.16", "H -1.16 4.14 1.57", "H 0.03 2.87 1.27", "H -1.26 2.62 2.46", "H -1.61 3.00 -0.54", "H -2.95 2.81 0.61", "H -3.89 0.77 0.92", "H -2.63 0.82 2.18", "H -2.80 -0.61 1.17", "H 2.10 -1.72 -0.81", "H -3.24 3.63 -0.74", "H -3.38 -1.75 -0.62", "H 2.09 3.56 -0.89", "O -4.28 1.60 -1.53", "Zr 0.18 -2.12 -2.75", "O -1.53 2.07 -2.95", "O -3.75 -1.06 -1.18", "O -3.36 -0.90 -3.74", "Zr 2.34 0.55 -2.52", "O 0.92 1.53 -1.48", "O -0.98 4.77 -1.93", "H -0.36 5.38 -1.49", "H 4.78 0.22 -1.60", "O -3.84 1.64 -4.07", "O -3.72 4.23 -1.30", "O 4.16 -0.43 -2.01", "O 1.73 -0.92 -3.82", "O 0.97 -3.59 -1.57", "O -1.52 -3.20 -3.07", "O 1.45 4.17 -1.27", "Zr 0.22 3.10 -2.73", "O -4.14 -3.59 -1.54", "O -0.60 -1.37 -4.66"]}, "run_times": ["the ground state of a slab in VASP, in PBEsol and then r²SCAN and then HSE06, with its answer to a field (156 atoms): 2,259 s on 16 vCPUs (Intel Xeon).", "a core hole of a slab in VASP, in PBEsol and then r²SCAN and then HSE06, 9 runs (156 atoms): 1,306 to 1,862 s each on 16 vCPUs (AMD EPYC, Intel Xeon)."]}